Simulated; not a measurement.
{"formula": "Sc2Sb", "space_group": "P4/nmm", "property": "surface energy and work function", "of": {"face": "(1 1 0)", "terminations": ["ScSb, with Sc at 1.49 Å beneath it as cut", "Sc, with ScSb at 1.49 Å beneath it as cut"]}, "method": {"name": "r²SCAN on a slab", "program": "dft", "known_error": "In our r²SCAN tests on four faces of Fe and Ni, work functions were 0.25 to 1.0 eV too low, and Fe's mean surface energy matched measurement; other magnets' are untested."}, "notes": ["The slab was started in the crystal's magnetic order, and no other was tried at the face.", "The surface stress is rough: in our test on one face of a metal, it went from 0.8 to 1.9 N/m with the mesh and the thickness.", "The moments are sizes, for each element's outermost atoms, however deep those lie. Each is within a sphere whose radius is about 0.4 of its atom's shortest bond, so a change in that bond at the face changes the value by that alone.", "The cut breaks 17.1 Sc–Sb (3.03 to 3.04 Å) and 12.8 Sc–Sc (2.98 to 3.43 Å) bonds per nm², for the two new faces together.", "The slab's two sides differ, so its energy and stress are their means, and any pair of numbers is in the order of the terminations.", "The slab is bare and stoichiometric. A learned potential (PET-OMat) chose its cut and starting positions, from which r²SCAN relaxed it, with its middle held. A reconstruction may have been missed, and no other thickness was tried.", "The values leave out spin–orbit coupling.", "The remaining notes are on the crystal's structure and ground state.", "r²SCAN can give a metal moments that are too large, or that the real one lacks, and can choose the wrong order."], "caution": "The crystal's structure or ground state is in some doubt; see the notes after the results.", "structure": {"origin_choice": 2, "cell": {"a": 4.219, "c": 7.834}, "sites": [["Sc", "2a", 0.75, 0.25, 0], ["Sc", "2c", 0.25, 0.25, 0.3446], ["Sb", "2c", 0.25, 0.25, 0.7199]], "relaxed_in": "r²SCAN", "starting_structure": "a measured one from the Crystallography Open Database", "slab": {"atoms": 24, "thickness_A": 11.9, "surface_cell": {"a": 5.97, "b": 7.83, "gamma": 90.0}}}, "values": {"mean_surface_energy_J_per_m2": 1.1, "work_function_eV": [3.73, 3.07], "mean_tensile_surface_stress_averaged_over_directions_N_per_m": 0.9, "outer_atoms_move_out_from_slab_middle_A": [{"Sc": -0.2, "Sb": 0.06}, {"Sc": -0.05}], "moment_within_spheres_of_topmost_atoms_μB": [{"Sc": 0.35}, {"Sc": 0.65}], "their_moment_within_spheres_in_the_crystal_μB": [{"Sc": 0.02}, {"Sc": 0.32}]}, "ground_state": {"method": "r²SCAN", "program": "dft", "energy_above_hull_meV_per_atom": 0, "magnetic_order": "ferromagnetic", "kind_of_order_is_decided_in_this_method": false}, "notes_on_the_results": {"notes": ["Another cut of this face gives 1.11 J/m².", "The remaining notes are on the crystal's structure and ground state.", "The magnetic order is undecided, since the lowest states are too close to rank with confidence."]}, "run_times": {"this_property": ["The learned potential PET-OMat, first guess at the structure, which DFT may not use (6 atoms): 7 s on 4 vCPUs (Intel Xeon).", "The learned potential PET-OMat, screening and relaxations of candidate slabs, 3 runs (at most 96 atoms): from 25 s (1 face) to 81 s (13 faces) on 16 vCPUs, summing to 2.4 min.", "r²SCAN relaxation in a fixed cell, 4 runs (spin-polarised, cell with vacuum): from 21 s (12 atoms, 81 k-points, 4 steps) to 2.7 min (24 atoms, 35 k-points, 5 steps) on 16 vCPUs, summing to 6.2 min.", "r²SCAN single point, 8 runs (spin-polarised): from 18 s (6 atoms, 1,521 k-points) to 3.7 min (24 atoms, 70 k-points, cell with vacuum) on 16 vCPUs, summing to 12 min.", "Together these used 5.5 vCPU-hours.", "These runs were for 4 cuts of its faces together."]}}